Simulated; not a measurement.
{"formula": "AgGaSeS", "space_group": "I2_12_12_1", "property": "band gap under pressure", "method": {"name": "r²SCAN, from cells of slightly less and more volume with the shape and atoms relaxed, at 0 K", "program": "dft", "known_error": "In our tests of r²SCAN on nine mostly stiff crystals without moments, the gap's dE/d ln V was on average 1.0 eV from the measured one and its dE/dP 7 meV per GPa, though a soft crystal's error per GPa can be many times that."}, "notes": ["The remaining notes are on the crystal's structure and ground state.", "r²SCAN puts Cu's and Ag's filled d levels too high, so such a compound's gap is typically 0.6 to 1.1 eV too narrow, and can close."], "values": {"gap_slope_with_pressure_meV_per_GPa": 55.2, "gap_slope_with_log_volume_eV": -3.39, "least_direct_gap_slope_with_log_volume_eV": -3.39, "hydrostatic_bulk_modulus_GPa": 61.4}, "structure": {"cell": {"a": 5.77, "b": 5.988, "c": 10.69}, "sites": [["Ag", "4c", 0, 0.25, 0.1057], ["Ga", "4c", 0, 0.25, 0.6228], ["Se", "4a", 0.2737, 0, 0.25], ["S", "4b", 0.25, 0.5466, 0]], "relaxed_in": "r²SCAN", "starting_structure": "a calculated one from the Open Quantum Materials Database"}, "ground_state": {"method": "r²SCAN", "program": "dft", "energy_above_hull_meV_per_atom": 4, "band_gap_eV": 1.25, "magnetic_order": "none"}, "notes_on_the_results": {"notes": ["With 2% less and more volume (steps of 0.02 in ln V), and the shape and atoms relaxed, the pressure changes by +1.28 and −1.17 GPa, which is a bulk modulus of 61.4 GPa. Each 1% of volume changes a by 0.40%, b by 0.18% and c by 0.42%.", "The r²SCAN gap changes by +70 meV when squeezed and by −65 meV when stretched, so dE/d ln V is −3.39 eV and dE/dP is 55.2 meV per GPa.", "The gap stays direct, so the least direct gap has nearly the same slope."]}, "run_times": {"this_property": ["r²SCAN relaxation in a fixed cell, 8 runs (8 atoms, 240 k-points): from 12 s to 46 s (both of those: 3 steps) on 16 vCPUs, summing to 3.4 min.", "r²SCAN single point with band energies, 3 runs (8 atoms, 72 k-points, bands at 55 k-points): 14 to 22 s each on 4 vCPUs, summing to 58 s.", "Together these used 59 vCPU-minutes."]}}